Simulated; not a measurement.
{"formula": "Rb2B12H12", "space_group": "Fm-3", "property": "relaxed structure and formation energy", "method": {"name": "r²SCAN", "program": "dft", "known_error": "On compounds other than oxides and halides in our tests, it missed measured formation enthalpies by 0.06 eV per atom and volumes by 1.6% on average. Its competing phases and elements may have used one too. Put on one zero, their energies agreed within 0.13 meV per atom in nine of ten, but about one magnetic run in fifty ended in another state."}, "notes": ["A learned potential took the relaxation's first steps, and DFT finished it. No distortion of lower symmetry was looked for, except any that an order of spins or orbitals brings, so the crystal may be unstable against one.", "The hull is built from a list of measured and predicted phases of these elements, in the same method. Most of those were relaxed by a learned potential and then loosely by DFT, which in a few left the potential's cell as it was.", "The formation energy leaves out zero-point energy, which matters with so much hydrogen.", "The formation energy is relative to bcc Rb, α-rhombohedral B and H₂ molecules.", "Our list of phases has no other structure of this formula, so none was compared.", "The gap in r²SCAN is typically 20 to 30% too narrow, by our tests."], "structure": {"cell": {"a": 10.843}, "sites": [["Rb", "8c", 0.25, 0.25, 0.25], ["B", "48h", 0, 0.0816, 0.1326], ["H", "48h", 0, 0.1384, 0.2273]], "relaxed_in": "r²SCAN", "before_relaxation": {"source": "a calculated one from the Materials Project", "space_group": "Fm-3", "cell": {"a": 10.88}, "sites": [["Rb", "8c", 0.25, 0.25, 0.25], ["B", "48h", 0, 0.0814, 0.1322], ["H", "48h", 0, 0.1383, 0.2264]]}}, "values": {"formation_energy_eV_per_atom": -0.417, "energy_above_hull_meV_per_atom": 0, "cohesive_energy_eV_per_atom": 4.41, "band_gap_eV": 6.02, "gap_is_direct": false, "least_direct_gap_eV": 6.1, "density_g_per_cm3": 1.63, "volume_Å3_per_atom": 12.26, "magnetic_order": "none", "dimensions_of_bonding": 3, "is_polar": false, "nearest_neighbours_Å": {"B–H": 1.2, "Rb–H": 2.98}, "neighbours": {"Rb": "12 H at 2.98 Å [distorted RbH₁₂ icosahedron]", "B": "1 H at 1.20 Å and 5 B (1 at 1.77 and 4 at 1.78 Å)", "H": "1 B at 1.20 Å and 2 Rb at 2.98 Å"}, "lowest_mixture_of_other_formulas": [{"formula": "Rb2B10H10", "space_group": "P2_1/c", "share_of_atoms": 0.846, "formation_energy_eV_per_atom": -0.342}, {"formula": "B14H16", "space_group": "C2/c", "share_of_atoms": 0.144, "formation_energy_eV_per_atom": -0.108, "structure_is_by_analogy": true}, {"formula": "B", "share_of_atoms": 0.01}], "energy_above_that_mixture_meV_per_atom": -112}, "measured": ["Measured at an unlisted temperature: a = 10.850 Å (Zhurnal Strukturnoi Khimii 16, 482, 1975; COD 1530936). The relaxed volume is 0.2% smaller. In the measured cell, the relaxed fractional coordinates put every atom but H within 0.08 Å of its measured place, and every H within 0.40 Å. A measured place of H is often rough, above all where it was found with X-rays, which hardly see H and put it too near the atom that it is bonded to.", "Measured: volume 12.28 Å³/atom (diffraction)."], "notes_on_the_results": {"notes": ["The relaxed crystal is itself among the listed phases, one from the Materials Project, and the Materials Project or the COD lists a sample in its space group.", "No moments survive from a start with parallel spins.", "The band gap is indirect, from a point near k = (1, 0.36, 0) to Γ. The least direct gap lies at Γ. Here k is in the reciprocal axes of the conventional cell."]}, "run_times": {"relaxation_and_ground_state": ["The learned potential PET-MAD, first guess at the structure, which DFT may not use (26 atoms): 11 s on 4 vCPUs (AMD EPYC).", "r²SCAN single point (26 atoms, 3×3×3 k-mesh, spin-polarised): 11 s on 4 vCPUs (AMD EPYC).", "r²SCAN relaxation (26 atoms, 3×3×3 k-mesh, 5 steps): 13 s on 4 vCPUs (AMD EPYC).", "r²SCAN relaxation (26 atoms, 5×5×5 k-mesh, 2 steps): 7 s on 16 vCPUs (AMD EPYC).", "r²SCAN single point with band energies, 2 runs (26 atoms, 3×3×3 k-mesh): 7 s (bands at 16 k-points) and 8 s (bands at 19 k-points) on 4 vCPUs (AMD EPYC).", "Together these used 5.2 vCPU-minutes."]}}